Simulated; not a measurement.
{"material": "amorphous SiO₂/largely crystalline HfO₂ with an oxide layer of Sn", "family": "dipole layers between amorphous silica and largely crystalline hafnia", "design": {"dopant": "Sn", "codopant": null, "share": 50}, "added_cations_1e14_per_cm2": {"Sn": 7.26}, "method": "Learned potentials made this structure. NEP89 quenched the two films, and PET-MAD relaxed them, and then, with every mass set to 25 u, melted the middle of the stack at 5000 K, held it at 3200 K for 4.5 ps, cooled it to 1400 K in 9 ps and then to 100 K, and relaxed it. r²SCAN at 500 eV (PAW, Γ point, dipole correction) then relaxed it for up to 12 steps, towards 0.12 eV/Å. Atoms tagged 0 stayed where the potentials put them, and those tagged 2 moved as one body. The undoped stacks' and crystalline oxides' values were calculated beforehand in the DFT code, with the same PAW files. A threshold shift is the vacuum step of a blank, which is the same stack with a layer of HfO₂, less this stack's.", "check_against_measurements": "This method missed its check: for six elements, differences between mean shifts were 0.32 V off, where 0.25 was allowed and predicting no change gives 0.44. That supports a large change's direction, and not its size. The other quantities are unchecked. No measured shift was compared for Sn.", "limits": "There is no silicon channel, gate metal or fixed charge, and the layer was put at the interface by hand. The potentials have no explicit long-range electrostatics. PET-MAD's energies favour large dipoles more than r²SCAN's do, so it probably exaggerates differences between layers. The slab's free faces can set its gap. The melt's height is fixed by an assumed volume for each oxide, which the added thickness mostly repeats.", "note": "This is one small glass. Its step scatters from glass to glass by 0.6 to 1.2 V, depending on the layer, so only the mean of many is a prediction. A state's shares are as the DFT code divides it among the atoms, and another division would give other shares.", "zero_of_the_shifts": "The blank only adds HfO₂ to HfO₂, which should shift nothing, yet its vacuum step lies 0.26 ± 0.05 V from that of the stack with no layer, for an unknown cause. So the zero of these shifts is unsure by about that much, and those from the blank were mostly more negative than the measured ones. This layer's mean shift is negative from the blank and positive from the stack with no layer, so the calculation doesn't show which way it moves a threshold.", "threshold_shift_of_all_cells_V": {"mean": -0.005, "standard_error": 0.066, "cells": 121, "mean_from_the_stack_with_no_layer": 0.246}, "r2SCAN": {"vacuum_step_hafnia_less_silica_eV": -2.005, "slab_gap_eV": 2.922, "highest_filled_state_shares": {"Si": 0.01, "O": 0.96, "Hf": 0.01, "Sn": 0.03}, "lowest_empty_state_shares": {"Si": 0.02, "O": 0.6, "Hf": 0.06, "Sn": 0.32}, "threshold_shift_V": 1.153, "largest_force_left_eV_per_angstrom": 0.06, "dopants": {"Sn": {"effective_coordination_number": 4.75, "oxygen_bond_angstrom": 2.016, "share_of_its_oxygens_on_Si": 0.38, "share_of_its_oxygens_on_Hf": 0.45}}, "Si_O_Si_bridges": 41, "oxygens_on_one_Si": 14, "O_O_bonds": 0}, "structure_from_the_learned_potentials": {"cell_angstrom": [10.5, 10.5, 29.0], "elements": "Si O Si O O O O O O Si O O O O Si Si O Si O Si O O O O Si O Si Si O O Si O O Si Si Si O O O Si O Si O O O Si Si Si Si O O O O O O O O O O O Si Si O O Si O O Si O O O O O O O Hf Hf O O Hf O O O Hf O O Hf O Hf O O Hf O Hf O O Hf Hf O O Hf O O Hf O O O O Hf Hf Hf O O O O O Hf O Hf O O O O O O O O Hf Hf O O O Hf Hf Hf O O O O O O Hf Hf O O O Sn Sn O Sn Sn O O O O O Sn O Sn Sn O O O O O Sn O O", "tags": "000101000011010100011110011110011111011001010010000110010001110111100011112121111121212121212111112212112121222211122122222112111221221212221222111111111111111111111111", "positions_angstrom": [[9.522, 5.212, 6.319], [1.116, 10.161, 7.53], [8.882, 2.516, 6.313], [2.132, 9.363, 11.466], [2.77, 6.05, 5.487], [7.846, 2.881, 12.303], [8.828, 3.955, 5.536], [6.67, 3.954, 8.885], [2.35, 8.626, 5.605], [1.227, 9.735, 5.94], [2.09, 6.699, 11.98], [0.046, 8.257, 12.348], [7.623, 1.512, 6.046], [4.383, 8.105, 10.139], [9.323, 7.994, 6.259], [3.428, 4.486, 9.09], [2.025, 3.406, 5.224], [4.542, 7.228, 8.77], [2.175, 1.933, 7.275], [2.868, 0.269, 11.161], [8.497, 1.393, 10.298], [0.166, 1.248, 9.028], [2.441, 1.453, 12.123], [5.944, 7.46, 7.951], [6.15, 8.318, 6.571], [4.441, 10.42, 11.348], [9.891, 7.911, 13.78], [9.861, 7.966, 9.367], [2.711, 0.634, 9.582], [8.635, 5.38, 7.687], [1.447, 2.0, 5.818], [5.126, 1.206, 15.358], [6.556, 0.596, 12.886], [5.681, 2.69, 14.967], [8.962, 2.718, 11.149], [2.572, 5.153, 11.919], [1.71, 0.561, 5.097], [4.188, 3.091, 9.213], [6.683, 8.907, 10.979], [3.375, 7.465, 6.055], [9.518, 6.581, 5.477], [6.408, 2.122, 12.34], [7.717, 8.217, 6.151], [4.454, 5.714, 9.278], [3.365, 7.484, 7.681], [2.111, 4.739, 6.201], [1.322, 7.986, 11.407], [8.258, 4.146, 8.662], [6.875, 0.624, 7.212], [3.033, 4.495, 7.496], [9.944, 7.774, 7.765], [10.484, 3.236, 14.912], [10.379, 2.498, 11.844], [5.924, 9.937, 6.664], [8.842, 2.826, 7.91], [9.593, 9.493, 9.824], [4.935, 7.755, 5.6], [0.576, 4.932, 6.699], [10.242, 9.147, 5.571], [0.848, 7.609, 9.912], [9.225, 0.445, 9.214], [5.73, 2.677, 9.304], [5.98, 1.523, 8.204], [8.771, 7.009, 10.113], [5.124, 8.966, 11.326], [8.956, 4.023, 10.138], [4.84, 3.757, 15.859], [1.67, 0.915, 8.427], [10.326, 1.927, 5.941], [8.086, 10.448, 8.057], [2.388, 4.572, 10.38], [1.324, 6.658, 16.532], [6.8, 9.178, 18.194], [8.321, 8.001, 13.456], [1.487, 4.692, 23.898], [0.928, 5.11, 15.093], [8.492, 6.137, 22.368], [0.057, 2.1, 17.653], [9.962, 4.898, 16.782], [8.24, 0.057, 18.576], [3.731, 6.386, 17.834], [1.747, 3.543, 19.433], [6.735, 2.302, 21.892], [10.454, 2.425, 19.715], [1.48, 2.249, 23.836], [4.792, 8.795, 15.849], [3.235, 3.544, 23.475], [1.696, 8.805, 19.986], [6.737, 3.551, 23.479], [2.009, 4.156, 16.717], [4.99, 9.943, 23.895], [1.046, 5.134, 18.352], [10.234, 7.544, 21.877], [3.55, 2.667, 19.703], [4.392, 8.854, 19.38], [1.512, 1.038, 20.209], [8.751, 3.059, 16.376], [8.561, 5.782, 18.184], [6.74, 10.271, 22.082], [8.492, 9.949, 23.893], [0.058, 8.281, 16.812], [3.24, 5.015, 22.083], [8.065, 1.466, 17.281], [6.626, 7.851, 19.815], [10.236, 10.27, 22.071], [9.995, 9.617, 18.241], [3.234, 2.294, 21.887], [8.798, 1.262, 20.085], [4.99, 0.886, 22.373], [10.24, 8.798, 23.461], [1.487, 0.883, 22.36], [10.228, 2.298, 21.881], [3.188, 6.485, 14.692], [6.527, 6.614, 18.098], [9.824, 4.33, 19.22], [8.488, 2.256, 23.844], [4.99, 6.134, 22.372], [6.545, 6.056, 12.479], [3.241, 8.797, 23.465], [6.75, 7.55, 21.886], [3.243, 7.543, 21.882], [3.242, 10.267, 22.074], [4.984, 4.695, 23.903], [10.374, 6.968, 18.573], [4.437, 0.917, 20.111], [1.489, 7.501, 23.83], [5.082, 6.465, 20.324], [3.331, 7.212, 19.774], [10.198, 8.347, 19.999], [8.499, 7.506, 23.843], [6.739, 5.022, 22.089], [1.968, 1.392, 14.86], [8.488, 0.89, 22.366], [1.489, 6.129, 22.364], [2.928, 10.238, 19.187], [4.982, 2.252, 23.849], [8.337, 9.1, 20.212], [4.995, 7.502, 23.841], [8.489, 4.7, 23.9], [10.238, 5.016, 22.079], [1.68, 6.087, 20.135], [6.745, 8.799, 23.471], [10.235, 3.546, 23.471], [1.49, 9.943, 23.886], [4.73, 3.925, 18.863], [10.288, 6.392, 14.202], [3.203, 7.645, 16.312], [6.714, 8.017, 16.451], [1.709, 4.348, 13.14], [1.137, 2.354, 13.303], [1.764, 2.175, 16.617], [10.42, 8.891, 14.961], [5.42, 2.914, 13.368], [8.655, 7.39, 16.804], [5.884, 2.196, 10.818], [5.868, 6.317, 15.586], [5.706, 10.102, 14.369], [7.294, 9.505, 15.341], [5.403, 4.982, 17.311], [4.976, 6.362, 13.656], [2.134, 9.052, 17.326], [4.097, 5.142, 12.377], [4.98, 8.469, 12.968], [7.426, 4.298, 17.425], [8.251, 6.522, 20.093], [7.705, 7.398, 11.701], [7.294, 2.9, 15.119], [3.01, 1.466, 18.001]]}, "structure_after_r2SCAN": {"cell_angstrom": [10.5, 10.5, 29.0], "elements": "Si O Si O O O O O O Si O O O O Si Si O Si O Si O O O O Si O Si Si O O Si O O Si Si Si O O O Si O Si O O O Si Si Si Si O O O O O O O O O O O Si Si O O Si O O Si O O O O O O O Hf Hf O O Hf O O O Hf O O Hf O Hf O O Hf O Hf O O Hf Hf O O Hf O O Hf O O O O Hf Hf Hf O O O O O Hf O Hf O O O O O O O O Hf Hf O O O Hf Hf Hf O O O O O O Hf Hf O O O Sn Sn O Sn Sn O O O O O Sn O Sn Sn O O O O O Sn O O", "tags": "000101000011010100011110011110011111011001010010000110010001110111100011112121111121212121212111112212112121222211122122222112111221221212221222111111111111111111111111", "positions_angstrom": [[9.522, 5.212, 6.319], [1.116, 10.161, 7.53], [8.882, 2.516, 6.313], [2.302, 9.437, 11.554], [2.77, 6.05, 5.487], [7.956, 2.925, 12.256], [8.828, 3.955, 5.536], [6.67, 3.954, 8.885], [2.35, 8.626, 5.605], [1.227, 9.735, 5.94], [2.212, 6.766, 11.894], [0.142, 8.323, 12.181], [7.623, 1.512, 6.046], [4.424, 8.105, 10.135], [9.323, 7.994, 6.259], [3.456, 4.489, 9.056], [2.025, 3.406, 5.224], [4.542, 7.228, 8.77], [2.175, 1.933, 7.275], [3.032, 0.308, 11.089], [8.521, 1.398, 10.286], [0.178, 1.252, 9.034], [2.644, 1.568, 11.973], [5.944, 7.46, 7.951], [6.15, 8.318, 6.571], [4.606, 10.449, 11.229], [10.039, 7.983, 13.631], [10.006, 8.007, 9.344], [2.766, 0.574, 9.513], [8.635, 5.38, 7.687], [1.447, 2.0, 5.818], [5.346, 1.246, 15.309], [6.711, 0.631, 12.777], [5.87, 2.73, 14.882], [9.049, 2.726, 11.091], [2.706, 5.228, 11.802], [1.71, 0.561, 5.097], [4.189, 3.086, 9.218], [6.811, 8.888, 10.81], [3.375, 7.465, 6.055], [9.518, 6.581, 5.477], [6.524, 2.165, 12.269], [7.717, 8.217, 6.151], [4.488, 5.708, 9.256], [3.365, 7.484, 7.681], [2.111, 4.739, 6.201], [1.486, 8.077, 11.326], [8.258, 4.146, 8.662], [6.875, 0.624, 7.212], [3.033, 4.495, 7.496], [9.944, 7.774, 7.765], [10.672, 3.305, 14.693], [10.486, 2.469, 11.741], [5.924, 9.937, 6.664], [8.842, 2.826, 7.91], [9.608, 9.499, 9.817], [4.935, 7.755, 5.6], [0.576, 4.932, 6.699], [10.242, 9.147, 5.571], [1.057, 7.797, 9.796], [9.232, 0.442, 9.198], [5.734, 2.685, 9.284], [5.98, 1.523, 8.204], [9.039, 6.953, 10.122], [5.267, 8.985, 11.233], [9.01, 4.037, 10.106], [5.05, 3.82, 15.757], [1.67, 0.915, 8.427], [10.326, 1.927, 5.941], [8.086, 10.448, 8.057], [2.396, 4.622, 10.311], [1.631, 6.732, 16.316], [7.164, 9.246, 17.957], [8.453, 7.988, 13.36], [1.861, 4.795, 23.641], [1.152, 5.184, 14.906], [8.866, 6.24, 22.11], [0.407, 2.165, 17.439], [10.263, 4.973, 16.571], [8.587, 0.134, 18.344], [4.034, 6.441, 17.614], [2.106, 3.642, 19.179], [7.109, 2.404, 21.635], [10.816, 2.514, 19.469], [1.854, 2.352, 23.578], [5.103, 8.844, 15.716], [3.61, 3.647, 23.217], [2.079, 8.906, 19.718], [7.111, 3.654, 23.221], [2.296, 4.235, 16.469], [5.364, 10.046, 23.637], [1.385, 5.232, 18.132], [10.608, 7.647, 21.62], [3.903, 2.76, 19.479], [4.747, 8.936, 19.078], [1.901, 1.147, 19.956], [9.019, 3.126, 16.124], [8.898, 5.845, 17.959], [7.114, 10.374, 21.824], [8.867, 10.052, 23.635], [0.391, 8.371, 16.579], [3.614, 5.118, 21.825], [8.431, 1.51, 17.02], [6.989, 7.939, 19.572], [10.611, 10.373, 21.814], [10.346, 9.711, 17.998], [3.609, 2.397, 21.629], [9.157, 1.35, 19.84], [5.364, 0.989, 22.115], [10.614, 8.901, 23.203], [1.862, 0.986, 22.102], [10.603, 2.401, 21.623], [3.452, 6.546, 14.496], [6.857, 6.696, 17.859], [10.178, 4.413, 18.998], [8.862, 2.359, 23.587], [5.364, 6.237, 22.114], [6.735, 6.036, 12.284], [3.615, 8.9, 23.207], [7.124, 7.652, 21.628], [3.618, 7.646, 21.625], [3.616, 10.37, 21.817], [5.358, 4.798, 23.645], [10.707, 7.058, 18.343], [4.809, 1.008, 19.857], [1.864, 7.604, 23.573], [5.444, 6.578, 20.077], [3.689, 7.315, 19.534], [10.575, 8.455, 19.747], [8.874, 7.608, 23.586], [7.113, 5.125, 21.832], [2.197, 1.462, 14.664], [8.862, 0.993, 22.109], [1.863, 6.232, 22.106], [3.313, 10.338, 18.923], [5.357, 2.355, 23.591], [8.711, 9.182, 19.978], [5.369, 7.605, 23.584], [8.863, 4.802, 23.642], [10.613, 5.119, 21.821], [2.028, 6.198, 19.896], [7.119, 8.902, 23.213], [10.609, 3.648, 23.213], [1.865, 10.046, 23.628], [5.09, 4.041, 18.696], [10.522, 6.495, 14.056], [3.506, 7.697, 16.101], [7.057, 8.062, 16.221], [1.887, 4.396, 13.014], [1.307, 2.413, 13.138], [2.109, 2.259, 16.415], [10.593, 9.005, 14.761], [5.532, 2.938, 13.302], [8.985, 7.449, 16.573], [5.941, 2.222, 10.786], [6.153, 6.368, 15.365], [5.932, 10.162, 14.285], [7.58, 9.604, 15.16], [5.729, 5.074, 17.118], [5.199, 6.371, 13.463], [2.449, 9.14, 17.046], [4.246, 5.194, 12.194], [5.195, 8.494, 12.862], [7.734, 4.369, 17.221], [8.589, 6.593, 19.85], [7.866, 7.431, 11.579], [7.478, 2.957, 14.974], [3.387, 1.572, 17.759]]}, "run_times": ["melt and quench of 2 cells with the learned potential PET-MAD, 64 runs (168 atoms): 2,210 to 6,397 s each on 4 vCPUs (AMD EPYC, Intel Xeon).", "r²SCAN relaxation, 126 runs (168 atoms): 108 to 1,826 s each on 16 vCPUs (AMD EPYC, Intel Xeon).", "HSE06 single point, 4 runs (168 atoms): 455 to 894 s each on 16 vCPUs (AMD EPYC, Intel Xeon)."]}